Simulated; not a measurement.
{"material": "amorphous SiO₂/largely crystalline HfO₂ with an oxide layer of 75% Nd and 25% In", "family": "dipole layers between amorphous silica and largely crystalline hafnia", "design": {"dopant": "In", "codopant": "Nd", "share": 75}, "added_cations_1e14_per_cm2": {"In": 1.81, "Nd": 5.44}, "method": "Learned potentials made this structure. NEP89 quenched the two films, and PET-MAD relaxed them, and then, with every mass set to 25 u, melted the middle of the stack at 5000 K, held it at 3200 K for 4.5 ps, cooled it to 1400 K in 9 ps and then to 100 K, and relaxed it. r²SCAN in our DFT code at 500 eV (PAW, Γ point, dipole correction) then relaxed it for up to 12 steps, towards 0.12 eV/Å. Atoms tagged 0 stayed where the potentials put them, and those tagged 2 moved as one body. The undoped stacks' and crystalline oxides' values were calculated beforehand in our DFT code, with the same PAW files. A threshold shift is the vacuum step of a blank, which is the same stack with a layer of HfO₂, less this stack's. The learned potential is poor for open 4f shells, so it melted La in place of Nd, and only the DFT relaxation tells the two apart. There Nd is trivalent, with its 4f electrons held in the core, so their levels are left out of the gap.", "check_against_measurements": "This method missed its check: for six elements, differences between mean shifts were 0.32 V off, where 0.25 was allowed and predicting no change gives 0.44. That supports a large change's direction, and not its size. The other quantities are unchecked. No measured shift was compared for In. No measured shift was compared for Nd.", "limits": "There is no silicon channel, gate metal or fixed charge, and the layer was put at the interface by hand. The potentials have no explicit long-range electrostatics. PET-MAD's energies favour large dipoles more than r²SCAN's do, so it probably exaggerates differences between layers. The slab's free faces can set its gap. The melt's height is fixed by an assumed volume for each oxide, which the added thickness mostly repeats.", "note": "This is one small glass. Its step scatters from glass to glass by 0.6 to 1.2 V, depending on the layer, so only the mean of many is a prediction. A state's shares are as our DFT code divides it among the atoms, and another division would give other shares.", "caution": "Some of these results are doubtful; see the notes after them.", "zero_of_the_shifts": "The blank only adds HfO₂ to HfO₂, which should shift nothing, yet its vacuum step lies 0.26 ± 0.05 V from that of the stack with no layer, for an unknown cause. So the zero of these shifts is unsure by about that much, and those from the blank were mostly more negative than the measured ones.", "threshold_shift_of_all_cells_V": {"mean": -0.506, "standard_error": 0.07, "cells": 128, "mean_from_the_stack_with_no_layer": -0.242}, "r2SCAN": {"vacuum_step_hafnia_less_silica_eV": -0.124, "slab_gap_eV": 3.592, "highest_filled_state_shares": {"O": 0.93, "Si": 0.0, "Hf": 0.07, "Nd": 0.0, "In": 0.0}, "lowest_empty_state_shares": {"O": 0.55, "Si": 0.03, "Hf": 0.05, "Nd": 0.08, "In": 0.29}, "threshold_shift_V": -0.33, "largest_force_left_eV_per_angstrom": 0.099, "dopants": {"In": {"effective_coordination_number": 4.87, "oxygen_bond_angstrom": 2.117, "share_of_its_oxygens_on_Si": 0.3, "share_of_its_oxygens_on_Hf": 0.8}, "Nd": {"effective_coordination_number": 5.54, "oxygen_bond_angstrom": 2.399, "share_of_its_oxygens_on_Si": 0.5, "share_of_its_oxygens_on_Hf": 0.57}}, "Si_O_Si_bridges": 42, "oxygens_on_one_Si": 12, "O_O_bonds": 0}, "structure_from_the_learned_potentials": {"cell_angstrom": [10.5, 10.5, 29.0], "elements": "O O Si Si Si O O O Si O O Si O O Si O Si O Si Si O O O O O Si O Si O O O O Si O Si Si O O Si O O O O Si O O O O O O Si O O Si O O O O O O Si O Si O Si Si O O O Si Si O O O O O O O Hf O O Hf O Hf O Hf Hf O Hf O Hf Hf O O Hf O O O Hf O O O O O O Hf O O Hf O O Hf O O Hf O Hf O Hf O Hf Hf Hf O Hf O Hf O O O Hf O O O O O O O O O Hf O O Hf O Nd Nd O O O In O O O In Nd O Nd Nd O O Nd O O", "tags": "11100011100110011011101000011110000000100010011110101111001111101011100022111121112122111221121122212221122111211111211112212211121212112211111211111111111111111111", "positions_angstrom": [[6.769, 0.88, 10.705], [1.071, 9.548, 11.15], [0.406, 5.59, 10.836], [5.177, 0.056, 6.811], [10.236, 8.836, 7.197], [8.065, 0.122, 8.51], [2.905, 2.916, 12.458], [3.519, 0.206, 10.294], [9.769, 1.78, 13.58], [1.141, 4.42, 7.591], [4.697, 5.555, 5.631], [5.84, 7.845, 16.934], [0.651, 1.78, 12.685], [2.021, 5.082, 5.226], [1.091, 3.98, 6.024], [3.296, 7.976, 10.455], [8.054, 0.601, 11.633], [6.965, 6.523, 6.774], [10.228, 9.535, 10.33], [3.039, 6.485, 11.023], [0.728, 6.015, 9.296], [5.476, 10.496, 8.374], [8.033, 6.863, 9.176], [4.266, 1.364, 6.412], [8.49, 2.088, 6.782], [3.159, 6.142, 5.756], [2.283, 10.496, 5.441], [6.681, 0.829, 9.096], [0.665, 4.078, 11.322], [1.677, 2.026, 10.25], [4.006, 6.102, 12.256], [9.384, 10.019, 6.401], [2.674, 8.983, 5.954], [4.204, 9.258, 6.532], [2.622, 1.268, 6.425], [8.585, 3.684, 6.438], [8.774, 4.814, 7.618], [2.877, 6.382, 7.344], [2.902, 1.42, 9.392], [6.706, 0.15, 6.205], [2.934, 7.616, 5.073], [1.292, 8.655, 6.786], [9.762, 0.306, 14.316], [8.154, 0.487, 6.932], [1.854, 2.555, 5.846], [9.36, 8.322, 11.036], [3.061, 5.389, 9.752], [7.411, 1.232, 19.997], [5.651, 3.928, 10.618], [9.471, 7.399, 7.004], [5.396, 3.469, 9.11], [7.084, 4.106, 5.847], [7.138, 7.266, 11.724], [1.507, 2.756, 11.664], [9.371, 0.364, 10.763], [5.333, 9.177, 11.398], [10.009, 3.853, 5.592], [5.543, 4.683, 7.994], [3.152, 9.452, 12.758], [9.348, 5.815, 11.218], [8.412, 7.047, 10.727], [9.337, 7.168, 14.531], [3.701, 9.368, 11.218], [2.164, 1.002, 7.984], [6.476, 8.632, 12.379], [2.068, 5.464, 8.407], [6.175, 6.671, 15.909], [3.97, 2.612, 9.062], [6.522, 2.368, 8.633], [8.352, 6.4, 7.637], [6.032, 5.204, 6.521], [10.206, 9.215, 8.778], [9.33, 3.35, 22.283], [1.824, 10.21, 21.664], [9.994, 1.819, 20.223], [9.185, 5.168, 16.403], [1.735, 9.856, 15.11], [4.848, 2.278, 14.664], [3.267, 8.61, 22.112], [2.191, 6.901, 17.81], [6.797, 2.207, 22.329], [0.158, 6.748, 16.129], [9.909, 8.694, 23.927], [5.972, 3.548, 21.254], [1.855, 1.615, 23.589], [3.036, 1.574, 21.926], [0.518, 0.04, 16.498], [5.064, 5.73, 20.997], [6.065, 3.105, 16.128], [4.084, 3.392, 22.079], [8.641, 1.431, 22.078], [0.551, 0.034, 19.994], [10.166, 5.152, 20.204], [6.765, 4.766, 22.823], [5.94, 0.07, 20.904], [2.076, 3.33, 18.069], [9.721, 7.044, 22.042], [7.167, 7.757, 23.854], [5.892, 6.63, 22.902], [7.594, 6.73, 18.752], [9.835, 10.185, 21.787], [1.46, 3.566, 21.789], [1.936, 8.662, 23.742], [4.864, 1.861, 20.368], [1.54, 7.237, 14.763], [0.581, 6.936, 23.502], [1.678, 6.826, 21.804], [2.084, 1.642, 20.098], [8.669, 5.047, 18.585], [2.366, 5.094, 19.977], [1.847, 5.041, 23.812], [8.871, 8.452, 18.543], [1.485, 1.865, 15.849], [9.502, 1.475, 16.653], [0.102, 3.286, 16.267], [7.178, 8.774, 17.163], [8.674, 5.254, 22.044], [6.687, 1.254, 16.575], [0.978, 3.477, 19.78], [3.796, 5.327, 15.489], [1.156, 6.8, 19.722], [2.978, 5.186, 22.103], [0.467, 3.398, 23.483], [4.626, 3.583, 17.432], [8.337, 8.553, 22.449], [9.851, 1.433, 23.771], [6.058, 7.339, 20.003], [7.656, 4.34, 20.29], [5.054, 7.183, 18.238], [7.334, 10.347, 22.447], [3.036, 5.003, 17.233], [9.871, 5.224, 23.824], [9.482, 10.434, 18.566], [5.351, 8.402, 21.665], [7.41, 6.849, 21.484], [0.062, 8.546, 19.813], [3.897, 6.777, 23.164], [4.262, 0.034, 22.35], [7.494, 3.508, 17.696], [7.455, 8.958, 20.085], [8.532, 1.827, 18.479], [4.799, 9.937, 19.272], [10.084, 6.691, 18.209], [0.643, 10.283, 23.377], [4.581, 8.794, 16.397], [2.945, 1.079, 14.126], [7.576, 10.144, 15.288], [9.753, 3.112, 14.461], [1.484, 6.512, 11.678], [1.241, 4.951, 16.246], [3.376, 8.695, 18.236], [7.641, 9.815, 12.557], [2.828, 8.115, 20.169], [6.059, 8.469, 13.909], [7.826, 5.886, 14.942], [3.782, 1.558, 18.379], [8.378, 1.796, 12.681], [3.856, 7.354, 14.467], [5.042, 3.989, 12.775], [6.715, 4.246, 14.529], [1.787, 10.284, 18.131], [0.573, 8.68, 13.272], [9.959, 8.757, 16.626], [9.987, 3.399, 18.286]]}, "structure_after_r2SCAN": {"cell_angstrom": [10.5, 10.5, 29.0], "elements": "O O Si Si Si O O O Si O O Si O O Si O Si O Si Si O O O O O Si O Si O O O O Si O Si Si O O Si O O O O Si O O O O O O Si O O Si O O O O O O Si O Si O Si Si O O O Si Si O O O O O O O Hf O O Hf O Hf O Hf Hf O Hf O Hf Hf O O Hf O O O Hf O O O O O O Hf O O Hf O O Hf O O Hf O Hf O Hf O Hf Hf Hf O Hf O Hf O O O Hf O O O O O O O O O Hf O O Hf O Nd Nd O O O In O O O In Nd O Nd Nd O O Nd O O", "tags": "11100011100110011011101000011110000000100010011110101111001111101011100022111121112122111221121122212221122111211111211112212211121212112211111211111111111111111111", "positions_angstrom": [[6.8, 0.936, 10.685], [1.14, 9.591, 11.092], [0.444, 5.625, 10.833], [5.177, 0.056, 6.811], [10.236, 8.836, 7.197], [8.065, 0.122, 8.51], [2.968, 2.916, 12.374], [3.545, 0.258, 10.264], [9.878, 1.758, 13.469], [1.141, 4.42, 7.591], [4.697, 5.555, 5.631], [5.906, 7.798, 16.609], [0.75, 1.729, 12.567], [2.021, 5.082, 5.226], [1.091, 3.98, 6.024], [3.352, 7.989, 10.287], [8.12, 0.664, 11.558], [6.965, 6.523, 6.774], [10.282, 9.573, 10.31], [3.086, 6.528, 10.934], [0.734, 6.027, 9.278], [5.476, 10.496, 8.374], [8.061, 6.88, 9.177], [4.266, 1.364, 6.412], [8.49, 2.088, 6.782], [3.159, 6.142, 5.756], [2.283, 10.496, 5.441], [6.682, 0.847, 9.081], [0.72, 4.134, 11.362], [1.696, 2.12, 10.167], [4.07, 6.182, 12.16], [9.384, 10.019, 6.401], [2.674, 8.983, 5.954], [4.204, 9.258, 6.532], [2.622, 1.268, 6.425], [8.585, 3.684, 6.438], [8.774, 4.814, 7.618], [2.877, 6.382, 7.344], [2.919, 1.463, 9.361], [6.706, 0.15, 6.205], [2.934, 7.616, 5.073], [1.292, 8.655, 6.786], [9.84, 0.245, 14.136], [8.154, 0.487, 6.932], [1.854, 2.555, 5.846], [9.424, 8.354, 11.03], [3.07, 5.376, 9.729], [7.418, 1.238, 19.682], [5.631, 3.928, 10.633], [9.471, 7.399, 7.004], [5.406, 3.483, 9.123], [7.084, 4.106, 5.847], [7.193, 7.318, 11.718], [1.555, 2.791, 11.608], [9.425, 0.412, 10.679], [5.426, 9.192, 11.186], [10.009, 3.853, 5.592], [5.543, 4.683, 7.994], [3.276, 9.36, 12.622], [9.386, 5.845, 11.215], [8.464, 7.085, 10.722], [9.423, 7.125, 14.254], [3.782, 9.359, 11.075], [2.164, 1.002, 7.984], [6.513, 8.721, 12.266], [2.068, 5.464, 8.407], [6.262, 6.695, 15.51], [3.983, 2.638, 9.002], [6.525, 2.383, 8.616], [8.352, 6.4, 7.637], [6.032, 5.204, 6.521], [10.206, 9.215, 8.778], [9.347, 3.338, 21.976], [1.841, 10.199, 21.357], [10.024, 1.8, 19.979], [9.268, 5.143, 16.148], [1.825, 9.787, 14.827], [4.947, 2.111, 14.48], [3.284, 8.599, 21.805], [2.249, 6.866, 17.498], [6.803, 2.19, 22.005], [0.227, 6.705, 15.866], [9.926, 8.683, 23.62], [5.987, 3.536, 20.948], [1.872, 1.604, 23.282], [3.053, 1.563, 21.619], [0.621, -0.015, 16.211], [5.081, 5.72, 20.691], [6.113, 3.033, 15.918], [4.101, 3.381, 21.771], [8.658, 1.42, 21.771], [0.536, 0.029, 19.707], [10.186, 5.147, 19.926], [6.782, 4.755, 22.516], [5.963, 0.068, 20.594], [1.979, 3.311, 17.724], [9.738, 7.033, 21.734], [7.184, 7.746, 23.547], [5.909, 6.619, 22.595], [7.646, 6.735, 18.476], [9.852, 10.174, 21.48], [1.476, 3.555, 21.482], [1.953, 8.651, 23.435], [4.857, 1.846, 20.057], [1.635, 7.216, 14.546], [0.598, 6.925, 23.195], [1.695, 6.815, 21.497], [2.094, 1.641, 19.789], [8.694, 5.044, 18.303], [2.378, 5.056, 19.649], [1.864, 5.03, 23.505], [8.914, 8.438, 18.27], [1.678, 1.779, 15.596], [9.694, 1.447, 16.428], [0.314, 3.222, 16.131], [7.216, 8.75, 16.864], [8.691, 5.243, 21.736], [6.971, 1.252, 16.462], [0.936, 3.448, 19.507], [3.918, 5.288, 15.18], [1.197, 6.774, 19.423], [2.995, 5.176, 21.796], [0.484, 3.387, 23.176], [4.592, 3.457, 17.149], [8.354, 8.542, 22.142], [9.868, 1.422, 23.463], [6.081, 7.317, 19.704], [7.663, 4.348, 19.988], [5.136, 7.101, 17.902], [7.351, 10.336, 22.139], [3.091, 4.968, 16.901], [9.888, 5.213, 23.516], [9.45, 10.414, 18.316], [5.368, 8.391, 21.358], [7.426, 6.846, 21.181], [0.099, 8.527, 19.52], [3.914, 6.766, 22.857], [4.279, 0.023, 22.043], [7.465, 3.587, 17.403], [7.458, 8.951, 19.783], [8.438, 1.788, 18.074], [4.814, 9.945, 18.931], [10.146, 6.666, 17.922], [0.66, 10.272, 23.069], [4.614, 8.739, 16.13], [3.024, 1.013, 13.865], [7.691, 10.075, 15.06], [9.931, 3.095, 14.325], [1.54, 6.584, 11.61], [1.339, 4.942, 15.897], [3.43, 8.655, 17.945], [7.717, 9.857, 12.454], [2.886, 8.07, 19.864], [6.024, 8.697, 13.779], [7.935, 5.773, 14.672], [3.708, 1.512, 18.134], [8.472, 1.838, 12.606], [3.879, 7.442, 14.263], [4.957, 4.061, 12.784], [6.751, 4.16, 14.33], [1.846, 10.256, 17.861], [0.598, 8.64, 13.144], [9.994, 8.748, 16.332], [9.937, 3.364, 18.037]]}, "notes_on_the_results": {"known_limit": "Where our DFT code holds a lanthanide's 4f shell in the core, it uses pslibrary's PAW files with an added f projector. That projector was set by agreement with VASP, so a repeat in VASP isn't wholly independent. "}, "run_times": ["melt and quench of 2 cells with the learned potential PET-MAD, 64 runs (164 atoms): 2,383 to 6,488 s each on 4 vCPUs (AMD EPYC, Intel Xeon).", "r²SCAN relaxation in our DFT code, 128 runs (164 atoms): 178 to 1,226 s each on 16 vCPUs (AMD EPYC, Intel Xeon).", "HSE06 single point in our DFT code, 4 runs (164 atoms): 500 to 1,017 s each on 16 vCPUs (AMD EPYC, Intel Xeon)."]}